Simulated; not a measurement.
{"material": "amorphous SiO₂/largely crystalline HfO₂ with an oxide layer of Nb, at 10.9×10¹⁴ cations/cm²", "family": "thinner and thicker dipole layers between amorphous silica and largely crystalline hafnia", "design": {"dopant": "Nb", "codopant": null, "share": 50, "cations": 12}, "added_cations_1e14_per_cm2": {"Nb": 10.88}, "method": "Learned potentials made this structure. NEP89 quenched the two films, and PET-MAD relaxed them, and then, with every mass set to 25 u, melted the middle of the stack at 5000 K, held it at 3200 K for 4.5 ps, cooled it to 1400 K in 9 ps and then to 100 K, and relaxed it. r²SCAN at 500 eV (PAW, Γ point, dipole correction) then relaxed it for up to 12 steps, towards 0.12 eV/Å. Atoms tagged 0 stayed where the potentials put them, and those tagged 2 moved as one body. The undoped stacks' and crystalline oxides' values were calculated beforehand in the DFT code, with the same PAW files. A threshold shift is the vacuum step of a blank, which is the same stack with a layer of HfO₂, less this stack's. The blank's layer has as many cations as this one. What HSE06 adds to the blank is taken from a blank with eight. No cell was tested for whether bonds still join the silica to the hafnia.", "check_against_measurements": "At this dose the method failed its check. With La, Al and Y, mean shifts from the blank were 0.37 V off, where predicting no shift gives 0.29, though the three came out in the measured order. From the stack with no layer, which wasn't the check's zero, they were 0.20 V off. The measured values were interpolated or scaled from other doses, and the other elements and quantities are unchecked at this one. No measured shift was compared for Nb.", "limits": "There is no silicon channel, gate metal or fixed charge, and the layer was put at the interface by hand. The potentials have no explicit long-range electrostatics. PET-MAD's energies favour large dipoles more than r²SCAN's do, so it probably exaggerates differences between layers. The slab's free faces can set its gap. The melt's height is fixed by an assumed volume for each oxide, which the added thickness mostly repeats.", "note": "This is one small glass. Its step scatters from glass to glass by 0.6 to 1.2 V, depending on the layer, so only the mean of many is a prediction. A state's shares are as the DFT code divides it among the atoms, and another division would give other shares.", "zero_of_the_shifts": "The blank only adds HfO₂ to HfO₂, which should shift nothing, yet its vacuum step lies 0.41 ± 0.05 V from that of the stack with no layer, for an unknown cause. So the zero of these shifts is unsure by about that much, and those from the blank were mostly more negative than the measured ones.", "threshold_shift_of_all_cells_V": {"mean": -0.447, "standard_error": 0.063, "cells": 127, "mean_from_the_stack_with_no_layer": -0.03}, "r2SCAN": {"vacuum_step_hafnia_less_silica_eV": -1.24, "slab_gap_eV": 3.162, "highest_filled_state_shares": {"Si": 0.0, "O": 0.95, "Hf": 0.05, "Nb": 0.0}, "lowest_empty_state_shares": {"Si": 0.0, "O": 0.29, "Hf": 0.02, "Nb": 0.68}, "threshold_shift_V": -0.875, "largest_force_left_eV_per_angstrom": 1.308, "dopants": {"Nb": {"effective_coordination_number": 5.03, "oxygen_bond_angstrom": 1.939, "share_of_its_oxygens_on_Si": 0.14, "share_of_its_oxygens_on_Hf": 0.51}}, "Si_O_Si_bridges": 44, "oxygens_on_one_Si": 8, "O_O_bonds": 0}, "structure_from_the_learned_potentials": {"cell_angstrom": [10.5, 10.5, 32.0], "elements": "Si O Si O Si O Si Si O O O Si O Si O O O Si O O O O Si O Si O O O O Si O O O O O O Si Si Si Si Si O O O O O Si O O O O O O O O O Si O O O Si Si O O O Si O Si O O Si Si O O Hf Hf O O Hf O Hf O O O O Hf Hf O Hf O Hf O O Hf O O O O O Hf O Hf O O O O Hf O O O O Hf O O Hf O O Hf Hf O O Hf O Hf Hf O Hf O O O Hf O O O Hf O O O O O O Hf Hf O O O O Nb Nb O O Nb Nb O O O O O O O Nb O Nb O O O O O Nb Nb O O O O O O Nb O O Nb O O Nb O Nb O", "tags": "010100001111110111111101100110010010111010000111100000100001010011010010121221122121122112221112211121211111221211112211122212121221221222121222111111111111111111111111111111111111111111", "positions_angstrom": [[3.743, 9.258, 7.563], [3.27, 3.646, 13.696], [0.996, 9.025, 6.721], [3.983, 2.416, 11.465], [5.669, 6.847, 7.729], [3.729, 0.395, 7.776], [1.188, 6.043, 6.402], [9.689, 3.949, 6.17], [7.241, 9.618, 12.334], [0.645, 7.294, 13.354], [7.587, 4.053, 12.657], [8.715, 1.385, 9.615], [1.139, 7.834, 10.62], [1.877, 4.666, 10.931], [6.398, 7.084, 9.154], [7.129, 6.328, 14.009], [4.392, 10.392, 11.817], [6.807, 5.479, 12.676], [0.452, 4.773, 10.177], [9.068, 0.277, 10.71], [5.196, 5.216, 12.736], [4.979, 4.576, 15.338], [3.985, 4.706, 6.523], [1.567, 3.351, 11.831], [2.794, 2.6, 12.544], [5.349, 4.508, 5.597], [6.988, 3.467, 7.431], [8.484, 2.741, 10.504], [2.313, 1.046, 12.868], [10.188, 5.199, 8.836], [9.614, 4.097, 7.798], [1.049, 3.453, 17.025], [8.946, 6.193, 9.12], [3.477, 3.138, 6.762], [2.588, 8.74, 12.543], [4.702, 2.614, 8.843], [4.18, 4.977, 13.985], [10.316, 8.545, 13.988], [4.492, 3.356, 10.242], [4.295, 1.884, 7.459], [7.194, 2.995, 11.488], [2.595, 9.152, 6.413], [4.532, 5.652, 7.773], [8.241, 4.316, 5.465], [0.747, 9.041, 8.332], [3.252, 4.42, 10.069], [1.675, 7.439, 12.123], [8.428, 8.36, 10.359], [6.019, 3.754, 10.619], [8.18, 1.117, 6.427], [0.695, 7.567, 6.054], [9.844, 1.242, 8.436], [0.072, 10.287, 6.233], [0.232, 5.026, 5.584], [1.992, 10.282, 10.515], [2.716, 5.594, 5.998], [6.854, 4.629, 6.28], [5.634, 1.477, 6.646], [7.288, 1.22, 8.838], [6.63, 1.656, 12.206], [9.772, 1.103, 6.785], [8.607, 9.468, 11.509], [5.046, 8.304, 7.226], [3.22, 8.6, 8.956], [7.339, 6.267, 11.382], [7.782, 6.934, 9.988], [6.85, 6.189, 6.789], [1.746, 8.938, 9.598], [0.929, 5.877, 8.013], [10.278, 2.436, 5.986], [2.782, 10.242, 11.936], [7.044, 1.832, 7.341], [4.079, 6.465, 20.706], [3.065, 2.99, 24.522], [8.183, 1.453, 18.871], [1.816, 6.482, 26.109], [5.92, 4.737, 26.532], [4.291, 4.972, 22.859], [2.828, 9.967, 22.428], [0.67, 4.733, 26.535], [1.817, 2.984, 26.109], [9.464, 1.094, 22.954], [8.315, 2.984, 24.523], [4.102, 1.198, 22.852], [6.821, 1.423, 22.506], [9.728, 8.232, 25.004], [7.067, 2.985, 26.109], [5.346, 10.307, 17.436], [0.189, 4.869, 20.922], [0.672, 8.233, 26.529], [4.479, 8.236, 25.004], [5.594, 9.986, 24.719], [1.657, 8.197, 22.8], [2.725, 2.774, 22.326], [9.385, 6.704, 20.732], [0.672, 1.235, 26.532], [8.314, 6.488, 24.522], [1.349, 6.66, 20.892], [9.48, 4.893, 22.836], [5.539, 8.299, 21.207], [3.113, 4.738, 26.481], [8.087, 6.465, 22.39], [0.342, 6.481, 24.719], [10.492, 2.93, 21.667], [4.191, 9.97, 20.946], [6.68, 9.939, 20.75], [5.429, 4.782, 21.153], [9.439, 5.184, 17.899], [0.344, 2.985, 24.718], [3.063, 9.984, 24.521], [2.267, 7.544, 18.391], [9.729, 4.733, 25.006], [1.555, 1.093, 22.742], [9.34, 5.024, 15.246], [7.983, 10.178, 22.347], [6.68, 6.525, 20.886], [8.364, 1.238, 26.48], [1.815, 9.983, 26.106], [8.109, 6.572, 15.633], [4.213, 8.17, 22.808], [7.842, 7.432, 18.436], [9.729, 1.235, 25.005], [5.921, 1.235, 26.534], [7.065, 6.486, 26.108], [8.434, 2.996, 22.307], [3.114, 8.235, 26.479], [2.818, 6.429, 22.418], [3.113, 1.237, 26.474], [7.033, 8.307, 22.642], [8.361, 4.736, 26.477], [4.479, 4.736, 25.005], [1.818, 4.632, 22.293], [8.364, 8.235, 26.481], [8.313, 9.986, 24.523], [5.411, 1.151, 21.063], [5.593, 2.985, 24.72], [3.064, 6.485, 24.522], [5.922, 8.238, 26.532], [3.509, 9.139, 15.834], [0.34, 9.984, 24.719], [10.424, 1.462, 19.258], [4.481, 1.235, 25.003], [7.067, 9.985, 26.11], [5.593, 6.487, 24.718], [1.367, 9.78, 20.92], [2.053, 1.849, 20.508], [6.396, 1.877, 19.502], [9.834, 3.625, 16.354], [5.324, 4.564, 17.201], [7.086, 5.352, 17.005], [9.703, 9.21, 12.647], [4.548, 7.888, 15.233], [3.767, 6.783, 18.659], [5.476, 2.671, 16.977], [5.323, 8.824, 13.82], [8.557, 2.681, 17.33], [5.398, 0.866, 14.734], [4.676, 6.683, 16.932], [0.918, 0.766, 17.173], [7.972, 10.158, 18.064], [0.175, 1.039, 21.192], [9.56, 8.05, 22.894], [4.471, 1.154, 16.526], [6.218, 4.698, 19.144], [3.248, 1.706, 18.01], [2.25, 5.948, 11.867], [8.63, 1.511, 20.828], [2.872, 1.43, 15.434], [5.795, 0.087, 13.049], [8.022, 5.568, 18.977], [10.284, 2.236, 15.022], [3.778, 4.832, 18.298], [3.551, 6.445, 14.355], [9.517, 9.75, 21.021], [4.398, 3.024, 21.058], [6.968, 4.48, 22.382], [6.662, 8.859, 17.871], [6.585, 8.163, 16.121], [0.726, 9.716, 14.652], [1.574, 2.344, 18.633], [1.222, 4.037, 19.458], [9.331, 8.017, 15.126], [1.088, 0.899, 15.419], [5.265, 8.154, 19.088], [0.271, 8.21, 21.421], [8.684, 4.273, 20.32]]}, "structure_after_r2SCAN": {"cell_angstrom": [10.5, 10.5, 32.0], "elements": "Si O Si O Si O Si Si O O O Si O Si O O O Si O O O O Si O Si O O O O Si O O O O O O Si Si Si Si Si O O O O O Si O O O O O O O O O Si O O O Si Si O O O Si O Si O O Si Si O O Hf Hf O O Hf O Hf O O O O Hf Hf O Hf O Hf O O Hf O O O O O Hf O Hf O O O O Hf O O O O Hf O O Hf O O Hf Hf O O Hf O Hf Hf O Hf O O O Hf O O O Hf O O O O O O Hf Hf O O O O Nb Nb O O Nb Nb O O O O O O O Nb O Nb O O O O O Nb Nb O O O O O O Nb O O Nb O O Nb O Nb O", "tags": "010100001111110111111101100110010010111010000111100000100001010011010010121221122121122112221112211121211111221211112211122212121221221222121222111111111111111111111111111111111111111111", "positions_angstrom": [[3.743, 9.258, 7.563], [3.263, 3.508, 13.697], [0.996, 9.025, 6.721], [3.94, 2.251, 11.44], [5.669, 6.847, 7.729], [3.729, 0.395, 7.776], [1.188, 6.043, 6.402], [9.689, 3.949, 6.17], [7.42, 9.46, 12.471], [0.624, 7.156, 13.292], [7.647, 3.921, 12.696], [8.715, 1.344, 9.613], [1.167, 7.759, 10.586], [1.877, 4.575, 10.936], [6.398, 7.084, 9.154], [7.171, 6.158, 14.053], [4.438, 10.268, 12.007], [6.848, 5.332, 12.687], [0.465, 4.725, 10.16], [9.055, 0.189, 10.658], [5.251, 5.022, 12.733], [5.272, 4.002, 15.198], [3.985, 4.706, 6.523], [1.556, 3.244, 11.814], [2.775, 2.49, 12.534], [5.349, 4.508, 5.597], [6.988, 3.467, 7.431], [8.501, 2.644, 10.568], [2.306, 0.935, 12.922], [10.188, 5.199, 8.836], [9.614, 4.097, 7.798], [1.281, 3.071, 17.122], [8.946, 6.193, 9.12], [3.477, 3.138, 6.762], [2.608, 8.609, 12.542], [4.702, 2.614, 8.843], [4.338, 4.703, 14.048], [10.394, 8.465, 13.924], [4.497, 3.25, 10.285], [4.295, 1.884, 7.459], [7.212, 2.835, 11.569], [2.595, 9.152, 6.413], [4.532, 5.652, 7.773], [8.241, 4.316, 5.465], [0.747, 9.041, 8.332], [3.275, 4.331, 10.117], [1.686, 7.333, 12.088], [8.442, 8.261, 10.43], [6.03, 3.57, 10.693], [8.18, 1.117, 6.427], [0.695, 7.567, 6.054], [9.844, 1.242, 8.436], [0.072, 10.287, 6.233], [0.232, 5.026, 5.584], [2.038, 10.217, 10.567], [2.716, 5.594, 5.998], [6.854, 4.629, 6.28], [5.634, 1.477, 6.646], [7.288, 1.22, 8.838], [6.662, 1.495, 12.302], [9.772, 1.103, 6.785], [8.712, 9.397, 11.52], [5.046, 8.304, 7.226], [3.22, 8.6, 8.956], [7.331, 6.133, 11.377], [7.765, 6.87, 10.012], [6.85, 6.189, 6.789], [1.751, 8.909, 9.605], [0.929, 5.877, 8.013], [10.278, 2.436, 5.986], [2.826, 10.127, 11.992], [7.044, 1.832, 7.341], [4.165, 5.617, 20.544], [3.139, 2.027, 24.367], [8.325, 1.556, 18.95], [1.891, 5.519, 25.954], [5.994, 3.774, 26.377], [4.493, 4.118, 22.612], [2.905, 9.036, 22.289], [0.744, 3.77, 26.38], [1.891, 2.021, 25.954], [9.546, 0.103, 22.798], [8.389, 2.021, 24.368], [4.127, 0.288, 22.716], [6.863, 0.372, 22.414], [9.802, 7.269, 24.849], [7.141, 2.022, 25.954], [5.537, 9.953, 17.914], [0.262, 3.913, 20.864], [0.746, 7.27, 26.374], [4.553, 7.273, 24.849], [5.668, 9.023, 24.564], [1.727, 7.273, 22.697], [2.593, 1.827, 22.211], [9.363, 5.698, 20.655], [0.746, 0.272, 26.376], [8.388, 5.524, 24.367], [1.384, 5.719, 20.788], [9.491, 3.923, 22.682], [5.566, 7.369, 21.053], [3.187, 3.775, 26.326], [8.068, 5.508, 22.288], [0.417, 5.518, 24.564], [10.678, 1.966, 21.643], [4.317, 9.089, 20.865], [6.779, 9.05, 20.346], [5.54, 3.702, 20.752], [9.771, 4.771, 18.023], [0.419, 2.022, 24.563], [3.137, 9.021, 24.366], [2.38, 6.751, 18.229], [9.804, 3.77, 24.85], [1.575, 0.073, 22.607], [9.666, 5.0, 15.414], [8.087, 9.242, 22.131], [6.697, 5.6, 20.782], [8.438, 0.275, 26.325], [1.89, 9.02, 25.951], [8.278, 6.439, 15.602], [4.278, 7.238, 22.672], [8.093, 7.06, 18.6], [9.804, 0.272, 24.85], [5.995, 0.272, 26.379], [7.139, 5.522, 25.952], [8.511, 2.021, 22.181], [3.188, 7.272, 26.324], [2.972, 5.456, 22.266], [3.187, 0.273, 26.319], [7.096, 7.447, 22.419], [8.435, 3.773, 26.322], [4.553, 3.773, 24.85], [1.863, 3.743, 22.32], [8.438, 7.272, 26.326], [8.387, 9.023, 24.368], [5.419, 0.345, 21.022], [5.667, 2.022, 24.565], [3.138, 5.522, 24.367], [5.996, 7.274, 26.376], [4.023, 8.896, 16.101], [0.415, 9.021, 24.564], [10.473, 0.865, 19.159], [4.555, 0.272, 24.848], [7.141, 9.022, 25.955], [5.667, 5.524, 24.562], [1.475, 8.808, 20.753], [2.113, 0.79, 20.349], [6.559, 1.717, 19.968], [10.178, 3.391, 16.279], [5.702, 4.103, 17.064], [7.383, 5.099, 16.909], [9.916, 9.219, 12.565], [4.958, 7.603, 15.368], [3.924, 6.092, 18.552], [5.796, 2.133, 17.008], [5.465, 8.532, 13.838], [8.87, 2.389, 17.113], [5.805, 0.395, 14.932], [4.855, 5.971, 16.849], [1.107, 0.437, 17.018], [8.092, 10.068, 18.194], [0.248, 0.061, 20.971], [9.609, 7.1, 22.742], [4.759, 0.609, 16.654], [6.741, 3.981, 18.9], [3.468, 1.188, 18.009], [2.265, 5.849, 11.865], [8.728, 0.535, 20.714], [3.235, 1.007, 15.421], [5.941, -0.144, 13.155], [8.283, 5.16, 18.926], [10.734, 2.134, 14.851], [4.311, 4.089, 18.39], [3.832, 6.176, 14.532], [9.626, 8.779, 20.837], [4.257, 2.106, 20.998], [7.063, 3.483, 22.065], [6.961, 8.656, 18.317], [6.702, 7.856, 16.44], [0.942, 9.506, 14.601], [1.744, 1.65, 18.576], [1.596, 3.233, 19.581], [9.3, 8.024, 14.994], [1.408, 0.693, 15.274], [5.315, 7.414, 18.988], [0.396, 7.276, 21.331], [8.984, 3.145, 20.006]]}, "run_times": ["melt and quench of 2 cells with the learned potential PET-MAD, 64 runs (186 atoms): 3,165 to 6,610 s each on 4 vCPUs (AMD EPYC, Intel Xeon).", "r²SCAN relaxation, 128 runs (186 atoms): 113 to 1,153 s each on 16 vCPUs (AMD EPYC, Intel Xeon).", "HSE06 single point, 4 runs (186 atoms): 591 to 1,228 s each on 16 vCPUs (AMD EPYC, Intel Xeon)."]}